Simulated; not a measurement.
{"formula": "Nb2VIr", "space_group": "Ama2", "property": "Mössbauer parameters", "of": {"nucleus": "193Ir"}, "method": {"name": "r²SCAN", "program": "dft", "known_error": "These runs use's own PAW data, which differ from the ground state's."}, "notes": ["Spin–orbit coupling is left out, which can move the gradients at and beside Ir. In our tests it moved some heavy elements' by next to nothing, and Bi's in Bi₂Se₃ by over half."], "values": {"sites": {"Ir": {"isomer_shift_mm_per_s": 1.87, "quadrupole_splitting_mm_per_s": -0.36, "Vzz_1e21_V_per_m2": -2.25, "asymmetry": 0.56, "Vzz_axis": "at 63° to its shortest bond (to V)"}}}, "structure": {"cell": {"a": 5.063, "b": 7.101, "c": 7.086}, "sites": [["Nb", "4a", 0, 0, 0], ["Nb", "4b", 0.25, 0.1246, 0.3814], ["V", "4b", 0.25, 0.3761, 0.1303], ["Ir", "4b", 0.25, 0.2474, 0.7533]], "relaxed_in": "r²SCAN", "starting_structure": "a calculated one from the Open Quantum Materials Database"}, "ground_state": {"method": "r²SCAN", "program": "dft", "energy_above_hull_meV_per_atom": 49, "magnetic_order": "none"}, "notes_on_the_results": {"notes": ["The parameters are for atoms at rest. Velocities are for the γ ray of 73 keV. The splitting has the sign of eQVzz, for the ground level's tabulated quadrupole moment Q of +751 mb (Stone, IAEA, INDC(NDS)-0833, 2021).", "By Löwdin's projections in the DFT code, Ir's d orbitals hold 7.82 electrons, and dxy + dx²−y² − (dxz + dyz)/2 − dz² is 0.00, with z along the axis of Vzz. These counts move charge from anions to cations, so they compare only between sites with like neighbours, and to about 0.03 electron. A positive imbalance makes Vzz more positive, but uneven p orbitals, which aren't counted, often outweigh it.", "The isomer shift is against Ir metal, from the density at the nucleus by a straight line that is fitted to the measured shifts of 7 sites. So few sites make the known error itself unsure, and five of them are complex ions, which we calculated in salts of our own choice."]}, "run_times": {"this_property": ["r²SCAN single point with electric field gradients (8 atoms, 3,072 k-points): 4.7 min on 4 vCPUs (Intel Xeon).", "r²SCAN single point with electric field gradients on a coarser k-mesh as a check (8 atoms, 1,458 k-points): 91 s on 4 vCPUs (Intel Xeon).", "r²SCAN single point (8 atoms, 700 k-points): 27 s on 4 vCPUs (AMD EPYC).", "Together these used 27 vCPU-minutes."]}}